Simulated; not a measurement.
{"formula": "SrPdCu2Si", "space_group": "Imm2", "property": "orbital make-up of the electronic states", "method": {"name": "r²SCAN, with Löwdin's projections of the states", "program": "our DFT code", "known_error": "In our tests on 61 crystals, our DFT code and VASP agreed within 0.05 eV on a centre and 1 point on a share nine times in ten, but another choice of orbitals often changes a share by 10 to 60% of itself, and typically moves a centre by 0.1 eV, or by 0.3 for an early metal's d and 0.7 for a metal's p."}, "notes": ["Our DFT code projects the states on free atoms' orbitals, made orthogonal by Löwdin's method, and our own script averages over energy, so counts and shares are approximate.", "A shell's centre is the mean energy of the middle 80% of its filled states, over all its element's atoms, and its marks are the means around their 10% and 90% points. Its count includes its share of the bonds, so a formally empty shell has one too.", "Energies are from the Fermi level, and states are counted down to −12 eV, or −17 for Si 3p. A shell may have gaps between its marks, so its centre is a mean and needn't be a level. Weight in a distant band can pull a mark far out, and the centre too.", "Densities of states are of both spins, and are converged to about 5%, except beside narrow peaks and in dips. Those at the Fermi level are averaged over about 0.1 eV, so beside a steep edge they take in its tail.", "The rest of the states lies in shells that aren't named, such as most elements' outer s, or in no orbital, as between the atoms. Most metals' empty p shells aren't projected on, so their neighbours' counts and shares take in part of that weight.", "The empty d shell of Sr is projected on for the shares, and not for the counts.", "The d shell of Sr is wide enough to take in part of the neighbours' states, so its weight at the Fermi level can be too high."], "structure": {"cell": {"a": 4.383, "b": 4.351, "c": 9.442}, "sites": [["Sr", "2a", 0, 0, 0], ["Pd", "2b", 0, 0.5, 0.2467], ["Cu", "2a", 0, 0, 0.3898], ["Cu", "2b", 0, 0.5, 0.7432], ["Si", "2a", 0, 0, 0.6414]], "relaxed_in": "r²SCAN", "starting_structure": "a calculated one from the Alexandria database"}, "values": {"filled_shells": {"Pd 4d": {"electrons_per_atom": 9.5, "centre_eV": -3.41, "lower_mark_eV": -4.7, "upper_mark_eV": -1.7}, "Cu 3d": {"electrons_per_atom": 9.8, "centre_eV": -3.05, "lower_mark_eV": -4.0, "upper_mark_eV": -2.1}, "Si 3p": {"electrons_per_atom": 3.5, "centre_eV": -3.04, "lower_mark_eV": -5.3, "upper_mark_eV": -0.5}}, "states_at_the_fermi_level_per_eV_per_atom": 0.49, "mean_states_per_eV_per_atom_in_ranges_from_the_fermi_level": {"−1.5 to 0 eV": 0.45, "−0.3 to 0 eV": 0.48, "0 to 0.3 eV": 0.48, "0 to 1.5 eV": 0.39}, "shares_at_the_fermi_level_percent": {"Si 3p": 27, "Sr 4d": 24, "Pd 4d": 13, "Cu 3d": 10, "the rest": 27}, "states_at_the_fermi_level_per_eV_per_atom_of_its_element": {"Sr 4d": 0.58, "Pd 4d": 0.31, "Cu 3d": 0.12, "Si 3p": 0.66}}, "ground_state": {"method": "r²SCAN", "program": "our DFT code", "energy_above_hull_meV_per_atom": 130, "magnetic_order": "none"}, "notes_on_the_results": {"notes": ["Within 1.5 eV of the Fermi level the density of states, per eV and atom and averaged over about 0.1 eV, is highest (0.58) at −1.35 eV. Within 1.5 eV of the Fermi level it is lowest (0.30) at +0.90 eV."]}, "run_times": {"this_property": ["Our DFT code, r²SCAN single point with density of states, 2 runs (5 atoms, 9×9×9 k-mesh, 17×17×17 k-mesh for the density of states): 42 to 43 s each on 16 vCPUs (Intel Xeon).", "Of these, the runs added for the analysis of the shells (methods run: r²SCAN) used 11 vCPU-minutes.", "Of these, the runs added for the analysis of the Fermi level (methods run: r²SCAN) used 11 vCPU-minutes.", "A calculation may also rest on runs that weren't added for it."]}}